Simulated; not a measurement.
{"property": "core-level binding energies and their shifts (XPS)", "surface": "hydroxylated monoclinic HfO₂(-111), with 2.3 terminal OH and 2.3 bridging OH per nm²", "species": "What this step leaves on the surface.", "step": "Hydrogen abstraction by a radical, on hydroxylated monoclinic HfO₂(-111), with 2.3 terminal OH and 2.3 bridging OH per nm²: first HfCp(NMe₂)₃ binds at O–H and loses NMe₂ as HNMe₂; and in this step the radical O takes a hydrogen from the grafted group's NMe₂", "equation": "O–Hf(C₅H₅)(NMe₂)₂* + O → O–Hf(C₅H₅)(NMe₂)(NMeCH₂)* + OH", "notation": "A star marks what is bound to the surface. The atoms before a grafted atom count the surface's hydrogens that its ligands have taken, and it may be bonded to more. Cp is cyclopentadienyl and NMe₂ is dimethylamido.", "molecules": ["HfCp(NMe₂)₃, (cyclopentadienyl)tris(dimethylamido)hafnium", "O, oxygen atom"], "structure_from": "r²SCAN+rVV10 in our DFT code relaxed it, after a search with a learned potential. In that functional the step's energy is -0.95 eV, where a negative one is downhill. That doesn't show that the step occurs, and the product may have lower forms.", "series": ["Core levels after a step on several surfaces: first HfCp(NMe₂)₃ binds at X–H and loses NMe₂ as HNMe₂; and in this step the radical O takes a hydrogen from the grafted group's NMe₂, changing the surface", "Core levels after a step on hydroxylated monoclinic HfO₂(-111), with 2.3 terminal OH and 2.3 bridging OH per nm²: first a precursor of Hf binds at O–H and loses NMe₂ as HNMe₂; and in this step the radical O takes a hydrogen from the grafted group's NMe₂, changing the rest of the precursor"], "slab": "The slab was cut from the bulk crystal, with 3 trilayers, of which the lowest is held. Water was split on it, at places that were sought with the learned potential PET-MAD and ranked in r²SCAN+rVV10. Its back has the same ending, which is held too. Here its cell has 78 O, 37 Hf, 27 H, 9 C and 2 N in all, on 1.31 nm², which makes 0.76 of the added species per nm². A terminal OH can lean over to bridge two Hf at almost no change of energy, so an adsorbate can move it. On the like face of ZrO₂ every OH is bridging.", "definition": "A binding energy is the energy that takes one electron out of that atom's core shell, with the other electrons relaxed and the nuclei held, as in the main line of an X-ray photoelectron spectrum (XPS). It counts from the clean face's vacuum level, with the substrate's own lines held where they are on the clean face, as spectra are aligned in practice. A measured spectrum counts from the sample's Fermi level, and so lies several eV lower, so it's the distances between the lines here, the substrate's included, that compare with one. A shift is this line less the other, so that a positive one is a higher binding energy. Its initial-state part is the change in the depth of the shell's Kohn–Sham level without a hole, and its final-state part is the rest, which is negative where the hole is better screened. Satellites, multiplets and vibrations are left out.", "method": "Plane-wave PAW DFT in VASP 6.6.1, in r²SCAN, HSE06 and PBEsol, all on that one structure, with a cutoff of 450 eV, real-space projectors, Gaussian smearing of 0.05 eV, the Γ point, and the Coulomb kernel cut off across the vacuum. The PAW files are O, Hf_sv_GW, H, C and N_GW. Each energy is the difference of two self-consistent total energies, with and without the hole (ΔSCF). The hole is spherical and has no spin, and the rest of the core is frozen. The runs are spin-polarised, with the total moment held at 1 μB. The electron leaves the slab. Our own classical correction turns the thin slab, with a hole in every cell, into a thick solid with one hole. It treats the hole as a charge in a layered dielectric (after Komsa and Pasquarello, Phys. Rev. Lett. 110, 095505, 2013), whose permittivity is the slab's own answer to a field in r²SCAN. With a hole the bands' fillings are held, with few or no empty bands, so VASP's warnings of too few bands and of their order are expected. The energy is minimised until a step gains under 3 meV, or for at most 21 steps (twice, if those still gain over 30), in PBEsol from the ground state's orbitals, and then in each other functional from the last one's. That aims at the state which grows out of the ground state, though where the hole pulls an empty level down, electrons can drift into it. Charges are Bader's, from critic2, and count the hole's own. They're only a rough guide to a shift, since a hole makes its atom's basin swell, and the border between two atoms of one element moves easily. So a species' gain of Bader electrons overstates what the hole draws from the slab, most of all where its atom is bonded to the surface. A bond here is a distance within about 0.4 Å of the sum of two covalent radii.", "scale": "The calculation gives only differences, so each functional is made to match one measured line of each element, which no shift depends on: Hf 4f7/2 at 14.2 eV from the Fermi level in hafnium (as given by the X-Ray Data Booklet), with HSE06 made to match r²SCAN on HfCl4 gas instead; N 1s at 405.52 eV in NH3 gas (as given by Jana and Herbert, 2023); C 1s at 290.84 eV in CH4 gas (as given by Wang and Chong, 2025); O 1s at 539.9 eV in H2O gas (as given by Ozaki et al., 2016). ", "known_errors": "Our lab check was on OH, water and small molecules on oxides, half of them on TiO₂. r²SCAN missed 14 measured shifts between two lines of one element in one sample by 0.30 eV on average, or 11% of their mean size (HSE06 by 0.31 eV and PBEsol by 0.29 eV), and by 1.1 at most, and had the right sign in 14 of the 14 of 0.2 eV or more. It missed 4 distances between lines of unlike elements by 0.34 eV on average, or 0.16% (HSE06 by 0.26 eV and PBEsol by 0.53 eV), and by 0.5 at most. That met our own marks. It had no case like this one, with such a species on this sort of substrate, so these values' errors may be larger. A transition metal's own line in a compound is less sure: r²SCAN missed 6 measured shifts of Ti, Cr, Fe and Co between gases by 0.45 eV on average, or 18% (HSE06 by 0.30 eV). The scale of Hf is set in a metallic crystal, and carries over to other materials less well. On such scales r²SCAN's binding energies of gases were off from measurements by -0.1 to +0.1 eV for Sn, -1.2 to -0.3 eV for Ti, -1.1 to -0.3 eV for Cr, +0.3 to +0.4 eV for Fe and +0.2 to +0.9 eV for Co (at most 0.3%), and no other element was tested. A distance between such a line and another element's has that error too, and shifts between like compounds should be surer. On the molecules by which we chose the PAW files, r²SCAN's shifts differed on average from those of all-electron PySCF, whose whole core relaxes, by 0.04 eV for Hf (2%; 3 molecules; 0.25 eV in the final-state part alone), 0.04 eV for N (1%; 8 molecules; 0.02 eV in the final-state part alone), 0.05 eV for C (1%; 10 molecules; 0.03 eV in the final-state part alone) and 0.03 eV for O (2%; 8 molecules; 0.05 eV in the final-state part alone). In tests on a few insulators and semiconductors, a line moved by 0.03 eV on average and 0.16 at most with the holes twice as far apart, at the same coverage (21 holes, in PBEsol); by 0.03 eV on average and 0.10 at most with a thicker slab (9 holes, in PBEsol); by 0.01 eV on average and 0.08 at most with a finer k-mesh (15 holes, in PBEsol); by 0.03 eV on average and 0.13 at most with a cutoff of 600 eV and exact projectors (9 holes, in r²SCAN). Between our thin slabs of one compound, the distance of the substrate's own lines from each other varies by up to about 0.4 eV (0.7 in SrTiO₃). No shift of a surface species from a free molecule was checked against measurements, and such a one also has the error of the face's vacuum level. The lines are for this coverage, and include the field of the species in the other cells. In three PBEsol tests outside metals, a quarter of the coverage moved a line by 0.14 to 0.37 eV, or 14 to 27% of the species' change to the vacuum level. A line also depends on its structure: bonds 0.02 Å shorter moved one molecule's Hf 4f by 0.22 eV.", "substrate": {"about": "Its own lines are of a hole on one atom near the clean slab's middle, which is only 5 Å under its outermost atoms, moved by their initial-state shifts to the mean of that element's atoms there.", "binding_energy_eV": {"Hf 4f7/2": {"r²SCAN": 21.33, "HSE06": 21.31, "PBEsol": 20.97}, "O 1s": {"r²SCAN": 535.2, "HSE06": 535.2, "PBEsol": 535.35}}, "standard_deviation_of_those_atoms'_levels_in_r²SCAN_eV": {"Hf": 0.05, "O": 0.21}, "electronic_permittivity_in_the_slab's_middle_in_r²SCAN": 4.5, "change_of_the_vacuum_level_from_the_clean_face's_in_r²SCAN_eV": -0.53}, "lines": [{"line": "Hf 4f7/2", "atom": "Hf1", "which_is": "Hf in C9H16HfN2, bonded to 2 N and 6 C, and to 2 O of the surface", "atoms_like_it_with_itself": 1, "bond_lengths_ang": {"N": [2.23, 2.3], "C": [2.51, 2.56, 2.56, 2.56, 2.56, 2.58], "surface O": [1.96, 2.21]}, "height_over_the_clean_face's_outermost_heavy_atom_ang": 1.0, "binding_energy_eV": {"r²SCAN": 20.93, "HSE06": 20.86, "PBEsol": 20.62}, "shifts": [{"from": "the substrate's own line", "eV": {"r²SCAN": -0.39, "HSE06": -0.44, "PBEsol": -0.36}, "initial-state_part_in_r²SCAN_eV": -0.15, "final-state_part_in_r²SCAN_eV": -0.24}, {"from": "free HfCp(NMe2)3's Hf bonded to 3 N and 5 C", "eV": {"r²SCAN": 0.49, "HSE06": 0.48, "PBEsol": 0.45}, "initial-state_part_in_r²SCAN_eV": 1.5, "final-state_part_in_r²SCAN_eV": -1.01}], "in_r²SCAN": {"bader_charge_without_and_with_the_hole_e": [2.33, 2.28], "species'_gain_of_bader_electrons_with_the_hole": 0.35, "moment_without_and_with_the_hole_muB": [0.1, 0.25], "correction_for_the_hole's_images_already_included_eV": 2.77}}, {"line": "N 1s", "atom": "N2", "which_is": "N in C9H16HfN2, bonded to 2 C and Hf, and to Hf of the surface", "atoms_like_it_with_itself": 1, "bond_lengths_ang": {"C": [1.48, 1.48], "Hf": [2.23], "surface Hf": [2.44]}, "height_over_the_clean_face's_outermost_heavy_atom_ang": 0.8, "binding_energy_eV": {"r²SCAN": 403.12, "HSE06": 403.22, "PBEsol": 403.27}, "shifts": [{"from": "free HfCp(NMe2)3's N bonded to 2 C and Hf (the mean of 3 such atoms, at 402.88 eV in r²SCAN, which lie from 402.71 to 402.98)", "eV": {"r²SCAN": 0.25, "HSE06": 0.35, "PBEsol": 0.19}, "initial-state_part_in_r²SCAN_eV": 1.33, "final-state_part_in_r²SCAN_eV": -1.08}], "in_r²SCAN": {"bader_charge_without_and_with_the_hole_e": [-1.29, -1.21], "species'_gain_of_bader_electrons_with_the_hole": 0.21, "correction_for_the_hole's_images_already_included_eV": 2.72}}, {"line": "N 1s", "atom": "N3", "which_is": "N in C9H16HfN2, bonded to 2 C and Hf, and to Hf of the surface", "atoms_like_it_with_itself": 1, "bond_lengths_ang": {"C": [1.38, 1.47], "Hf": [2.3], "surface Hf": [2.37]}, "height_over_the_clean_face's_outermost_heavy_atom_ang": 0.6, "binding_energy_eV": {"r²SCAN": 403.55, "HSE06": 403.66, "PBEsol": 403.75}, "shifts": [{"from": "free HfCp(NMe2)3's N bonded to 2 C and Hf (the mean of 3 such atoms, at 402.88 eV in r²SCAN, which lie from 402.71 to 402.98)", "eV": {"r²SCAN": 0.67, "HSE06": 0.79, "PBEsol": 0.67}, "initial-state_part_in_r²SCAN_eV": 1.84, "final-state_part_in_r²SCAN_eV": -1.17}], "in_r²SCAN": {"bader_charge_without_and_with_the_hole_e": [-1.36, -1.24], "species'_gain_of_bader_electrons_with_the_hole": 0.23, "correction_for_the_hole's_images_already_included_eV": 2.69}}, {"line": "C 1s", "atom": "C4", "which_is": "C in C9H16HfN2, bonded to 2 H, N and Hf", "atoms_like_it_with_itself": 1, "bond_lengths_ang": {"H": [1.08, 1.08], "N": [1.38], "Hf": [2.51]}, "height_over_the_clean_face's_outermost_heavy_atom_ang": 1.1, "binding_energy_eV": {"r²SCAN": 289.55, "HSE06": 289.67, "PBEsol": 289.49}, "shifts": [{"from": "free HfCp(NMe2)3's C bonded to 3 H and N", "eV": {"r²SCAN": -1.2, "HSE06": -1.1, "PBEsol": -1.24}, "initial-state_part_in_r²SCAN_eV": 0.76, "final-state_part_in_r²SCAN_eV": -1.96}], "in_r²SCAN": {"bader_charge_without_and_with_the_hole_e": [0.2, -0.75], "species'_gain_of_bader_electrons_with_the_hole": 0.22, "moment_without_and_with_the_hole_muB": [0.3, 0.2], "correction_for_the_hole's_images_already_included_eV": 2.71}}, {"line": "C 1s", "atom": "C5", "which_is": "C in C9H16HfN2, bonded to 3 H and N", "atoms_like_it_with_itself": 3, "bond_lengths_ang": {"H": [1.09, 1.1, 1.1], "N": [1.48]}, "height_over_the_clean_face's_outermost_heavy_atom_ang": 1.7, "binding_energy_eV": {"r²SCAN": 290.3, "HSE06": 290.34, "PBEsol": 290.22}, "shifts": [{"from": "free HfCp(NMe2)3's C bonded to 3 H and N", "eV": {"r²SCAN": -0.46, "HSE06": -0.43, "PBEsol": -0.51}, "initial-state_part_in_r²SCAN_eV": 0.59, "final-state_part_in_r²SCAN_eV": -1.05}], "in_r²SCAN": {"bader_charge_without_and_with_the_hole_e": [0.29, -0.79], "species'_gain_of_bader_electrons_with_the_hole": 0.15, "range_of_the_like_atoms'_initial-state_shifts_from_this_one_eV": [-0.03, 0.08], "correction_for_the_hole's_images_already_included_eV": 2.78}}, {"line": "C 1s", "atom": "C6", "which_is": "C in C9H16HfN2, bonded to H, 2 C and Hf", "atoms_like_it_with_itself": 5, "bond_lengths_ang": {"H": [1.08], "C": [1.41, 1.42], "Hf": [2.56]}, "height_over_the_clean_face's_outermost_heavy_atom_ang": 2.9, "binding_energy_eV": {"r²SCAN": 289.61, "HSE06": 289.72, "PBEsol": 289.64}, "shifts": [{"from": "free HfCp(NMe2)3's C bonded to H, 2 C and Hf", "eV": {"r²SCAN": -0.32, "HSE06": -0.31, "PBEsol": -0.34}, "initial-state_part_in_r²SCAN_eV": 0.54, "final-state_part_in_r²SCAN_eV": -0.86}], "in_r²SCAN": {"bader_charge_without_and_with_the_hole_e": [-0.2, -1.29], "species'_gain_of_bader_electrons_with_the_hole": 0.18, "range_of_the_like_atoms'_initial-state_shifts_from_this_one_eV": [-0.05, 0.06], "correction_for_the_hole's_images_already_included_eV": 2.93}}, {"line": "Hf 4f7/2", "atom": "Hf7", "which_is": "surface Hf bonded to 6 O, and to N of the species", "atoms_like_it_with_itself": 2, "bond_lengths_ang": {"O": [2.07, 2.11, 2.12, 2.12, 2.2, 2.25], "species N": [2.37]}, "height_over_the_clean_face's_outermost_heavy_atom_ang": -1.8, "binding_energy_eV": {"r²SCAN": 21.27, "HSE06": 21.28, "PBEsol": 20.89}, "shifts": [{"from": "the substrate's own line", "eV": {"r²SCAN": -0.06, "HSE06": -0.03, "PBEsol": -0.09}, "initial-state_part_in_r²SCAN_eV": 0.01, "final-state_part_in_r²SCAN_eV": -0.07}], "in_r²SCAN": {"bader_charge_without_and_with_the_hole_e": [2.64, 2.73], "moment_without_and_with_the_hole_muB": [0.02, 0.16], "range_of_the_like_atoms'_initial-state_shifts_from_this_one_eV": [0.0, 0.14], "correction_for_the_hole's_images_already_included_eV": 2.48}}, {"line": "O 1s", "atom": "O8", "which_is": "surface O bonded to 3 Hf, and to Hf of the species", "atoms_like_it_with_itself": 1, "bond_lengths_ang": {"Hf": [2.2, 2.23, 2.32], "species Hf": [2.21]}, "height_over_the_clean_face's_outermost_heavy_atom_ang": -1.1, "binding_energy_eV": {"r²SCAN": 535.09, "HSE06": 535.1, "PBEsol": 535.23}, "shifts": [{"from": "the substrate's own line", "eV": {"r²SCAN": -0.11, "HSE06": -0.1, "PBEsol": -0.12}, "initial-state_part_in_r²SCAN_eV": -0.08, "final-state_part_in_r²SCAN_eV": -0.03}], "in_r²SCAN": {"bader_charge_without_and_with_the_hole_e": [-1.36, -0.83], "correction_for_the_hole's_images_already_included_eV": 2.54}}, {"line": "O 1s", "atom": "O9", "which_is": "surface O bonded to Hf, and to Hf of the species", "atoms_like_it_with_itself": 1, "bond_lengths_ang": {"Hf": [2.0], "species Hf": [1.96]}, "hydrogen_bonds": ["accepted from O, 1.87 Å from the H"], "height_over_the_clean_face's_outermost_heavy_atom_ang": 0.0, "binding_energy_eV": {"r²SCAN": 534.64, "HSE06": 534.6, "PBEsol": 534.78}, "shifts": [{"from": "the substrate's own line", "eV": {"r²SCAN": -0.57, "HSE06": -0.6, "PBEsol": -0.56}, "initial-state_part_in_r²SCAN_eV": -0.54, "final-state_part_in_r²SCAN_eV": -0.03}], "in_r²SCAN": {"bader_charge_without_and_with_the_hole_e": [-1.25, -0.76], "correction_for_the_hole's_images_already_included_eV": 2.61}}], "agreement_of_the_functionals": {"shifts_whose_sign_they_agree_on": 8, "shifts_whose_sign_they_disagree_on": 0, "other_shifts_within_0.1_eV_of_zero_in_one_or_more": 2, "their_mean_span": "0.08 eV, or 17% of the shifts' mean size"}, "clean_face's_top_atoms'_binding_energies_in_r²SCAN_eV": ["O bonded to H and Hf, 0.0 Å deep: 535.96", "Hf bonded to 7 O, 1.9 Å deep: 21.28", "Hf bonded to 7 O, 2.2 Å deep: 21.59", "O bonded to H and 2 Hf, 0.6 Å deep: 536.22", "O bonded to 3 Hf, 1.3 Å deep: 534.75", "O bonded to 3 Hf, 1.2 Å deep: 535.15", "Hf bonded to 6 O, 1.9 Å deep: 21.52", "O bonded to 4 Hf, 2.8 Å deep: 535.51", "O bonded to 3 Hf, 2.0 Å deep: 534.75", "O bonded to 3 Hf, 1.7 Å deep: 535.11", "O bonded to 3 Hf, 3.2 Å deep: 535.19"], "structure": {"about": "In Å, with z along the outward normal. The atoms with lines are numbered, and the rest of the species and the slab's nearest atoms follow.", "cell_ang": [[11.87, 0.0, 0.0], [-4.945, 11.033, 0.0], [0.0, 0.0, 25.0]], "atoms": ["Hf1 0.00 0.00 0.00", "N2 0.82 2.07 -0.14", "N3 1.26 -1.88 -0.41", "C4 2.27 -1.08 0.08", "C5 2.00 2.43 0.68", "C6 -0.79 -1.48 1.94", "Hf7 1.04 -1.90 -2.77", "O8 0.63 0.15 -2.12", "O9 -1.67 0.07 -1.01", "C -1.46 0.70 1.98", "C -1.87 -0.61 1.67", "C 0.28 -0.70 2.44", "C -0.13 0.64 2.47", "H -2.06 1.59 1.86", "H -2.81 -0.89 1.24", "H -0.81 -2.55 1.82", "H 1.24 -1.07 2.78", "H 0.45 1.48 2.82", "C 1.15 -3.17 0.29", "H 2.82 -1.40 0.96", "H 2.70 -0.32 -0.56", "H 1.34 -3.04 1.36", "H 0.16 -3.59 0.15", "H 1.91 -3.84 -0.09", "C -0.23 3.04 0.22", "H 2.74 1.63 0.69", "H 2.50 3.33 0.29", "H 1.70 2.64 1.71", "H 0.07 4.06 -0.02", "H -0.45 3.00 1.29", "H -1.16 2.84 -0.32", "H -2.53 -1.58 -1.25", "Hf -1.50 0.55 -2.94", "O 1.09 -2.10 -4.84", "O 3.34 1.34 -1.63", "O 2.16 -3.69 -2.91", "O 3.07 -1.30 -2.76", "O -0.23 -3.49 -2.19", "Hf 1.52 2.16 -2.48", "O 3.95 -3.77 -1.00", "H 3.13 -5.31 -1.26", "O 0.47 4.05 -2.23", "O -1.00 -1.39 -3.58", "H 3.87 2.08 -1.23", "O 4.60 3.65 -0.96", "O -0.22 2.11 -3.73", "O -3.47 0.01 -3.02", "O 2.59 -6.05 -1.63", "O -2.57 2.40 -2.74", "O -3.04 -2.33 -1.62", "O 2.49 1.14 -4.07", "H 4.80 -3.83 -0.54", "H 5.44 3.61 -0.50", "Hf -1.32 3.97 -3.24", "Hf 0.89 -5.30 -2.69"]}, "run_times": ["the ground state of a slab in VASP, in PBEsol and then r²SCAN and then HSE06, with its answer to a field (153 atoms): 6,785 s on 16 vCPUs (Intel Xeon).", "a core hole of a slab in VASP, in PBEsol and then r²SCAN and then HSE06, 9 runs (153 atoms): 4,840 to 7,514 s each on 16 vCPUs (AMD EPYC, Intel Xeon)."]}